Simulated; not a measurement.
{"formula": "Zr2Ni2Sn", "space_group": "P4/mbm", "property": "surface energy and work function", "of": {"face": "(1 1 0)", "termination": "half a plane of Sn, with Zr at 0.81 Å beneath it as cut"}, "method": {"name": "r²SCAN on a slab", "program": "dft", "known_error": "In our r²SCAN tests, work functions were 0.2 eV too low on average and up to 0.7 (37 faces of 16 crystals), and five elements' mean surface energies within 21% of measurement; compounds' are untested."}, "notes": ["The slab has no spin, so any moment that Ni would take up at the face is left out.", "The surface stress is rough: in our test on one face of a metal, it went from 0.8 to 1.9 N/m with the mesh and the thickness.", "The cut leaves half of one plane on each side, and a face that ends in a whole plane can have very different values.", "The cut breaks 23.4 Zr–Sn (3.13 Å), 11.7 Ni–Sn (2.80 Å) and 11.7 Zr–Ni (2.67 Å) bonds per nm², for the two new faces together.", "The slab is bare and stoichiometric. A learned potential (PET-OMat) chose its cut and starting positions, from which r²SCAN relaxed it. A reconstruction may have been missed, and no other thickness was tried.", "The values leave out spin–orbit coupling.", "The remaining notes are on the crystal's structure and ground state.", "A real form can lie above another if it is made at high pressure or temperature. DFT can also misrank two forms, as r²SCAN puts rutile above anatase, and hcp Co above bcc."], "structure": {"cell": {"a": 7.076, "c": 3.411}, "sites": [["Zr", "4g", 0.1693, 0.6693, 0], ["Ni", "4h", 0.3752, 0.8752, 0.5], ["Sn", "2b", 0, 0, 0.5]], "relaxed_in": "r²SCAN", "starting_structure": "a measured one from the Crystallography Open Database", "slab": {"atoms": 30, "thickness_A": 15.0, "surface_cell": {"a": 3.41, "b": 10.01, "gamma": 90.0}}}, "values": {"surface_energy_J_per_m2": 1.83, "work_function_eV": 4.17, "tensile_surface_stress_averaged_over_directions_N_per_m": 1.4, "outer_atoms_move_out_from_slab_middle_A": {"Sn": -0.05}}, "ground_state": {"method": "r²SCAN", "program": "dft", "energy_above_hull_meV_per_atom": 46, "magnetic_order": "none"}, "notes_on_the_results": {"notes": ["Another cut of this face gives 1.84 J/m², as the mean of its two sides.", "The remaining notes are on the crystal's structure and ground state.", "Another structure of this formula, one from the Materials Project in space group P4_2/mnm, lies 9 meV per atom below the crystal."]}, "run_times": {"this_property": ["The learned potential PET-OMat, first guess at the structure, which DFT may not use (10 atoms): 9 s on 4 vCPUs (Intel Xeon).", "The learned potential PET-OMat, screening and relaxations of candidate slabs, 3 runs (at most 112 atoms): from 33 s (1 face) to 4.8 min (10 faces) on 16 vCPUs (AMD EPYC), summing to 6.4 min.", "r²SCAN relaxation in a fixed cell, 5 runs (cell with vacuum): from 61 s (50 atoms, 24 k-points, 6 steps) to 1.9 min (60 atoms, 22 k-points, 5 steps) on 16 vCPUs, summing to 6.7 min.", "r²SCAN single point, 9 runs: from 14 s (10 atoms, 1,296 k-points) to 5.3 min (60 atoms, 48 k-points, cell with vacuum) on 16 vCPUs, summing to 13 min.", "Together these used 6.9 vCPU-hours.", "These runs were for 5 cuts of its faces together."]}}